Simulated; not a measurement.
{"formula": "Ba3(PO4)2", "space_group": "P2_1/c", "property": "band gap under pressure", "method": {"name": "r²SCAN, from cells of slightly less and more volume with the shape and atoms relaxed, at 0 K", "program": "dft", "known_error": "In our tests of r²SCAN on nine mostly stiff crystals without moments, the gap's dE/d ln V was on average 1.0 eV from the measured one and its dE/dP 7 meV per GPa, though a soft crystal's error per GPa can be many times that."}, "notes": ["The remaining notes are on the crystal's structure and ground state.", "The gap in r²SCAN is typically 20 to 30% too narrow, by our tests."], "caution": "Some of these results are doubtful; see the notes after them.", "values": {"gap_slope_with_pressure_meV_per_GPa": null, "gap_slope_with_log_volume_eV": null, "least_direct_gap_slope_with_log_volume_eV": null, "hydrostatic_bulk_modulus_GPa": null}, "structure": {"cell": {"a": 5.75, "b": 10.293, "c": 10.389, "beta": 121.67}, "sites": [["Ba", "2a", 0, 0, 0], ["Ba", "4e", 0.1153, 0.1367, 0.6718], ["P", "4e", 0.3041, 0.6819, 0.2594], ["O", "4e", 0.1597, 0.6213, 0.3358], ["O", "4e", 0.217, 0.6038, 0.1137], ["O", "4e", 0.2198, 0.6739, 0.7214], ["O", "4e", 0.3837, 0.1751, 0.1332]], "relaxed_in": "r²SCAN", "starting_structure": "a guess, made by putting other elements into another crystal's structure, and relaxing or resizing it with learned potentials"}, "ground_state": {"method": "r²SCAN", "program": "dft", "energy_above_hull_meV_per_atom": 120, "band_gap_eV": 4.79, "magnetic_order": "none"}, "notes_on_the_results": {"notes": ["Under pressure the structure rearranges, with atoms moving by up to 0.13 Å, so the numbers that follow may be far off, and don't count as results. With 2% less and more volume (steps of 0.02 in ln V), and the shape and atoms relaxed, the pressure changes by +0.20 and −0.63 GPa, which is a bulk modulus of 20.7 GPa. Each 1% of volume changes a by −0.24%, b by −0.12% and c by 0.80%, and the angles too. The r²SCAN gap changes by +54 meV when squeezed and by −66 meV when stretched. Those make no single slope. The squeezed side alone gives a dE/d ln V of −2.69 eV and the stretched side −3.30, and neither counts as a result. The least direct gap changes by +91 meV when squeezed and by −107 meV when stretched. Those make no single slope. The squeezed side alone gives a dE/d ln V of −4.56 eV and the stretched side −5.34, and neither counts as a result.", "The remaining notes are on the crystal's structure and ground state.", "The crystal lies 120 meV per atom above another structure of this formula, a measured one (COD 1544726) in space group R-3m."]}, "run_times": {"this_property": ["r²SCAN relaxation in a fixed cell, 9 runs (26 atoms, 84 k-points): from 19 s (6 steps) to 61 s (4 steps) on 16 vCPUs, summing to 5.2 min.", "r²SCAN single point with band energies, 3 runs (26 atoms, 24 k-points): from 9 s (bands at 72 k-points) to 11 s (bands at 73 k-points) on 16 vCPUs (AMD EPYC), summing to 30 s.", "Together these used 91 vCPU-minutes."]}}